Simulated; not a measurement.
{"formula": "Ca2NiPt4Si3", "space_group": "P-4m2", "property": "plasma frequency and Fermi velocity", "method": {"name": "r²SCAN", "program": "The DFT code and BoltzTraP2 26.3.1", "known_error": "In our tests on 28 metals, its plasma frequencies missed the measured ones by 13% in the median and were mostly too high, most of all in the magnets Fe and FeSn, at 1.7 and 2.6 times the measured."}, "notes": ["BoltzTraP2 interpolated the bands from 312 irreducible k-points. The sums over the Fermi surface are at 300 K, without spin–orbit coupling. The plasma frequency is Drude's, unscreened. All electrons are taken to have one mean free path λ, which isn't calculated. Correlations that make electrons heavier are left out.", "These are the figures of the magnetic order that is given, and can change much with that order."], "caution": "The crystal's structure or ground state is in some doubt; see the notes after the results.", "structure": {"cell": {"a": 4.139, "c": 10.023}, "sites": [["Ca", "2g", 0, 0.5, 0.2409], ["Ni", "1a", 0, 0, 0], ["Pt", "1c", 0.5, 0.5, 0.5], ["Pt", "1d", 0, 0, 0.5], ["Pt", "2g", 0, 0.5, 0.8658], ["Si", "1b", 0.5, 0.5, 0], ["Si", "2g", 0, 0.5, 0.6326]], "relaxed_in": "r²SCAN", "starting_structure": "a calculated one from the Alexandria database"}, "values": {"plasma_frequency_eV": 4.21, "rms_fermi_velocity_1e5_m_per_s": 4.19, "resistivity_times_mean_free_path_1e-16_ohm_m2": 12.2, "lowest_plasma_frequency_eV": 3.02, "highest_plasma_frequency_eV": 4.7, "resistivity_times_mean_free_path_along_best_axis_1e-16_ohm_m2": 10.0, "resistivity_times_mean_free_path_along_worst_axis_1e-16_ohm_m2": 22.1, "spin_polarisation_of_current_percent": 14}, "ground_state": {"method": "r²SCAN", "program": "dft", "energy_above_hull_meV_per_atom": 76, "magnetic_order": "ferromagnetic", "kind_of_order_is_decided_in_this_method": false}, "notes_on_the_results": {"notes": ["The plasma frequency is 4.70 eV in the ab plane and 3.02 along c, with a root mean square of 4.21.", "The resistivity times λ is 10.0 × 10⁻¹⁶ Ω m² in the ab plane and 22.1 along c, with a harmonic mean of 12.2.", "The mean plasma frequency is 3.18 eV for the majority spin and 2.77 eV for the minority spin, which add in squares. In these sums the two spins have 0.28 and 0.38 states per eV and atom, with root-mean-square velocities of 4.84 and 3.63 × 10⁵ m/s. With one relaxation time, the current's spin polarisation is 14%, in favour of the majority spin.", "The remaining notes are on the crystal's structure and ground state.", "The magnetic order is undecided, since the lowest states are too close to rank with confidence. DFT often gives a metal weak moments that the real one lacks, so this one's may not be real."]}, "run_times": {"this_property": ["r²SCAN single point with band energies, 5 runs (10 atoms, 576 k-points, spin-polarised): from 23 s (bands at 56 k-points) to 63 s (bands at 320 k-points) on 16 vCPUs (AMD EPYC), summing to 3.9 min.", "BoltzTraP2, band interpolation and Boltzmann transport, 3 runs (10 atoms, 16 bands): from 7 s (56 irreducible k-points) to 8 s (126 irreducible k-points) on 4 vCPUs (AMD EPYC), summing to 22 s.", "Together these used 64 vCPU-minutes."]}}